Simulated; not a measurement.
{"material": "amorphous Si₈₃Mg₁₀Sr₇ oxide", "family": "silicate glasses and oxynitrides", "design": {"base": "Si", "second": "Mg", "second_percent": 10, "third": "Sr", "third_percent": 7, "fourth": null, "fourth_percent": 0, "nitrogen": 0}, "nominal_atomic_percent": {"Mg": 3.53, "O": 64.66, "Si": 29.33, "Sr": 2.47}, "method": "One cell of this glass, which learned potentials quenched from the melt and DFT then relaxed. One cell's values scatter about the glass's. Springs kept the hot anions from pairing. So fast a quench leaves more disorder than a real glass has, and the composition may really crystallise or unmix. VASP then calculated the cells in r²SCAN+rVV10 at one k-point, without spin. A cell counts as relaxed if no force is over 0.15 eV/Å. A learned potential proposes how the ions follow a strain or a field, and directions in which it slides are pinned. That can leave one cell's modulus a fifth too high. The moduli are Voigt's averages, an upper bound. Neighbours are counted within 1.32 times the cation's usual distance to its three nearest anions, and their means are over the cations. The mean bond length averages each kind of bond's median. The formation energy is from the elements' crystals and molecules, whose runs had their own cutoff and k-meshes, with no correction. The electrons' responses are plain r²SCAN's. The spectrum is of independent electrons on a finer mesh, with the empty bands raised by HSE06's shift. Tauc's line is fitted where α is 30,000 to 200,000 per cm, and no gap is given where it ends well below the cells' lowest transitions. The index is at 633 nm, from ε∞ in a finite field, with that spectrum's dispersion.", "check_against_measurements": {"summary": "Against measurements on dense films and bulk glasses of oxides and oxynitrides, this method's mean error, and its root-mean-square error in a change, were: density 1% low and 5% (45 cases); Young's modulus 18% low and 21% (29 cases); index 1% high and 3% (34 cases); dielectric constant κ 3% low and 37% (76 cases); Tauc gap 13% low and 23% (31 cases, and 1 with no value). Over amorphous materials of all sorts, they were 1% high and 2% for 50 bond lengths, and 1% high and 13% for 53 coordination numbers. No formation energy or thermal conductivity was compared.", "properties": {"density": {"bar": "met", "least_change_taken_as_resolved": "12%"}, "Young's modulus": {"bar": "missed, with an error in a change of 21% (23% among films), against a bar of 11% and 64% for predicting no change", "least_change_taken_as_resolved": "26%"}, "refractive index": {"bar": "missed, with an error in a change of 4.1% among films, against a bar of 3.5% and 19% for predicting no change", "least_change_taken_as_resolved": "7%"}, "dielectric constant κ": {"bar": "missed, with an error in a change of 37% (45% among films), against a bar of 15% and 90% for predicting no change", "least_change_taken_as_resolved": "57%"}, "Tauc gap": {"bar": "missed, with an error in a change of 23%, against a bar of 9% and 39% for predicting no change", "least_change_taken_as_resolved": "26%"}, "mean bond length": {"bar": "missed, with an error in a change of 2.7% among films, against a bar of 2% and 22% for predicting no change", "least_change_taken_as_resolved": "4%"}, "mean coordination number": {"bar": "missed, with an error in a change of 13% (15% among films), against a bar of 10% and 69% for predicting no change", "least_change_taken_as_resolved": "17%"}}}, "atoms_in_the_cell": {"Mg": 4, "O": 64, "Si": 29, "Sr": 2}, "density_g_per_cm3": 2.608, "youngs_modulus_gpa": 61.923, "mean_coordination": 4.171, "mean_bond_length_angstrom": 1.758, "formation_energy_ev_per_atom": -2.972, "static_dielectric_constant": 5.766, "refractive_index": 1.537, "tauc_gap_ev": 6.756, "bulk_modulus_gpa": 38.246, "shear_modulus_gpa": 25.169, "electronic_dielectric_constant": 2.333, "hse06_gap_between_levels_at_gamma_ev": 5.643, "failures": [], "structure_from_the_learned_potential": {"cubic_cell_side_angstrom": 11.065, "positions_angstrom": {"Mg": [[4.205, 2.459, 4.792], [2.541, 11.047, 4.262], [3.969, 0.579, 1.566], [10.626, 0.776, 6.792]], "O": [[0.172, 4.409, 3.108], [0.496, 8.283, 3.452], [4.298, 1.49, 7.973], [8.522, 4.622, 3.603], [8.265, 8.229, 3.108], [9.733, 8.345, 0.04], [6.492, 7.81, 5.07], [4.987, 2.365, 0.979], [7.632, 2.852, 1.068], [6.911, 2.168, 7.472], [9.269, 2.303, 10.185], [4.953, 3.914, 7.289], [3.42, 10.136, 7.512], [6.11, 3.433, 3.128], [4.473, 5.854, 9.057], [2.193, 5.915, 10.264], [3.37, 3.957, 3.951], [7.094, 10.633, 7.156], [6.672, 5.908, 2.309], [6.965, 5.442, 8.076], [0.025, 2.75, 6.809], [5.536, 8.622, 2.854], [9.882, 4.188, 0.899], [6.192, 1.365, 5.24], [9.779, 0.412, 8.427], [7.347, 0.483, 9.573], [3.309, 3.528, 10.295], [5.468, 9.754, 9.079], [7.369, 7.059, 0.073], [0.56, 10.495, 5.328], [9.371, 4.212, 8.159], [2.158, 0.623, 2.382], [7.888, 8.979, 9.234], [4.425, 0.58, 3.619], [4.898, 7.344, 0.747], [9.046, 6.665, 9.174], [9.337, 10.928, 10.976], [0.54, 9.909, 9.923], [5.462, 4.882, 0.337], [4.258, 6.506, 4.209], [1.226, 1.129, 10.962], [2.181, 6.377, 2.959], [0.143, 5.408, 7.048], [2.088, 5.713, 5.431], [7.97, 4.59, 10.293], [0.159, 10.31, 1.42], [6.861, 10.196, 4.312], [2.485, 8.936, 4.484], [0.559, 7.837, 6.09], [11.006, 2.004, 1.994], [2.92, 1.179, 5.8], [1.352, 3.942, 0.741], [8.84, 1.198, 5.808], [2.266, 6.757, 7.789], [5.735, 2.987, 9.619], [1.628, 0.781, 8.21], [4.817, 10.124, 0.852], [6.351, 5.198, 4.926], [3.391, 8.233, 9.516], [2.977, 8.663, 1.945], [0.867, 3.911, 9.138], [6.673, 0.975, 2.53], [4.985, 6.514, 6.707], [3.094, 10.737, 9.989]], "Si": [[5.38, 5.416, 7.793], [6.378, 2.415, 1.909], [4.826, 3.529, 10.824], [10.47, 9.819, 0.049], [6.957, 10.221, 8.728], [0.847, 0.739, 1.463], [4.597, 8.738, 1.55], [3.084, 6.705, 9.163], [7.384, 1.007, 6.411], [8.458, 7.804, 10.174], [3.886, 9.678, 9.029], [0.848, 8.969, 4.972], [2.126, 7.987, 3.11], [8.356, 5.229, 8.865], [5.484, 2.577, 8.082], [8.715, 3.452, 0.062], [1.876, 4.317, 10.344], [0.13, 3.643, 1.745], [8.953, 0.791, 9.701], [6.116, 6.3, 0.834], [5.521, 6.564, 5.194], [3.05, 0.663, 7.315], [6.907, 8.665, 3.74], [1.55, 0.117, 9.731], [6.964, 4.8, 3.486], [10.957, 3.982, 7.805], [2.978, 5.474, 4.101], [1.269, 6.441, 6.58], [6.019, 0.405, 3.909]], "Sr": [[9.962, 3.094, 4.657], [9.732, 6.545, 2.553]]}}, "structure_relaxed_by_dft": {"cubic_cell_side_angstrom": 11.036, "positions_angstrom": {"Mg": [[4.202, 2.448, 4.765], [2.552, 11.017, 4.249], [3.939, 0.58, 1.534], [10.595, 0.75, 6.763]], "O": [[0.191, 4.409, 3.124], [0.501, 8.269, 3.45], [4.298, 1.477, 7.967], [8.501, 4.614, 3.594], [8.271, 8.222, 3.074], [9.705, 8.307, 0.054], [6.498, 7.769, 5.032], [4.969, 2.342, 0.98], [7.615, 2.842, 1.053], [6.898, 2.182, 7.446], [9.277, 2.298, 10.159], [4.917, 3.913, 7.283], [3.402, 10.103, 7.498], [6.094, 3.411, 3.113], [4.466, 5.86, 9.051], [2.171, 5.894, 10.263], [3.354, 3.939, 3.923], [7.061, 10.613, 7.139], [6.641, 5.9, 2.317], [6.939, 5.438, 8.043], [0.046, 2.713, 6.796], [5.537, 8.618, 2.833], [9.858, 4.193, 0.912], [6.168, 1.367, 5.223], [9.748, 0.391, 8.402], [7.32, 0.493, 9.558], [3.296, 3.505, 10.257], [5.45, 9.712, 9.056], [7.338, 7.031, 0.064], [0.568, 10.481, 5.321], [9.334, 4.192, 8.098], [2.145, 0.63, 2.383], [7.874, 8.958, 9.212], [4.42, 0.579, 3.586], [4.868, 7.325, 0.745], [9.034, 6.645, 9.138], [9.303, 10.893, 10.958], [0.537, 9.875, 9.907], [5.44, 4.861, 0.349], [4.25, 6.494, 4.168], [1.195, 1.137, 10.94], [2.182, 6.37, 2.907], [0.15, 5.368, 7.003], [2.083, 5.73, 5.388], [7.958, 4.577, 10.251], [0.148, 10.279, 1.437], [6.857, 10.166, 4.317], [2.491, 8.911, 4.485], [0.556, 7.822, 6.09], [10.949, 1.999, 2.009], [2.934, 1.173, 5.782], [1.355, 3.906, 0.757], [8.819, 1.192, 5.783], [2.261, 6.716, 7.779], [5.734, 2.981, 9.602], [1.62, 0.785, 8.189], [4.825, 10.114, 0.821], [6.315, 5.161, 4.923], [3.345, 8.223, 9.52], [2.975, 8.682, 1.94], [0.848, 3.892, 9.126], [6.685, 0.959, 2.521], [4.957, 6.516, 6.682], [3.08, 10.73, 9.978]], "Si": [[5.351, 5.42, 7.772], [6.369, 2.392, 1.895], [4.809, 3.51, 10.8], [10.436, 9.783, 0.064], [6.934, 10.196, 8.713], [0.826, 0.741, 1.472], [4.595, 8.732, 1.531], [3.063, 6.69, 9.165], [7.362, 1.013, 6.392], [8.439, 7.775, 10.145], [3.867, 9.656, 9.023], [0.849, 8.951, 4.971], [2.132, 7.979, 3.097], [8.334, 5.214, 8.818], [5.472, 2.579, 8.066], [8.705, 3.448, 0.057], [1.864, 4.293, 10.327], [0.129, 3.635, 1.761], [8.932, 0.788, 9.679], [6.088, 6.282, 0.835], [5.502, 6.544, 5.171], [3.046, 0.664, 7.301], [6.91, 8.645, 3.716], [1.531, 0.124, 9.709], [6.941, 4.78, 3.48], [10.929, 3.954, 7.781], [2.964, 5.462, 4.057], [1.269, 6.422, 6.564], [6.012, 0.397, 3.894]], "Sr": [[9.943, 3.104, 4.671], [9.736, 6.523, 2.55]]}}, "run_times": ["melt and quench on the learned potential PET-MAD-S 1.6 (with VASP's single points, to correct its pressure), 6 runs (99 atoms): 6,305 to 6,768 s each on 4 vCPUs (AMD EPYC).", "r²SCAN+rVV10 relaxation in VASP, 6 runs (99 atoms): 250 to 1,508 s each on 16 vCPUs (AMD EPYC, Intel Xeon).", "r²SCAN response to a field in VASP, 4 runs (99 atoms): 1,379 to 2,294 s each on 16 vCPUs (AMD EPYC).", "r²SCAN response to a field in VASP (again, by damped steps, as the Born charges had missed their sum rule), 2 runs (99 atoms): 2,417 to 2,429 s each on 16 vCPUs (AMD EPYC).", "r²SCAN+rVV10 force constants in VASP, 4 runs (99 atoms): 551 to 899 s each on 16 vCPUs (AMD EPYC).", "r²SCAN+rVV10 elastic constants in VASP, 6 runs (99 atoms): 697 to 1,144 s each on 16 vCPUs (AMD EPYC, Intel Xeon).", "HSE06 levels in VASP, 4 runs (99 atoms): 133 to 307 s each on 16 vCPUs (AMD EPYC).", "r²SCAN optical spectrum in VASP, 4 runs (99 atoms): 466 to 853 s each on 16 vCPUs (AMD EPYC)."]}